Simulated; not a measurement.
{"formula": "CsSbF4", "space_group": "Pbam", "property": "effective masses", "method": {"name": "r²SCAN without spin–orbit coupling or phonons, as the bare bands' conductivity masses, averaged over each edge's carriers at 300 K", "program": "The DFT code and BoltzTraP2 26.3.1"}, "notes": ["A carrier's mass is the harmonic mean over directions.", "The distance to the next band is the least at one k-point, among the states within 0.1 eV of the edge.", "Spin–orbit coupling on its heavy atoms can change the masses markedly.", "Spin–orbit coupling splits a degenerate valence top, and can make the holes' density-of-states mass lighter.", "Values are capped at 50 mₑ. A heavier mass is only rough, and the interpolation's noise can make it far too light.", "Coordinates of k are in the reciprocal axes of the conventional cell.", "The remaining notes are on the crystal's structure and ground state.", "The gap of a halide in r²SCAN is typically 25 to 35% too narrow, by our tests."], "caution": "Some of these results are doubtful; see the notes after them.", "structure": {"cell": {"a": 9.624, "b": 15.711, "c": 6.342}, "sites": [["Cs", "4g", 0.0913, 0.1156, 0], ["Cs", "4h", 0.1391, 0.7622, 0.5], ["Sb", "4g", 0.0288, 0.3712, 0], ["Sb", "4h", 0.2133, 0.499, 0.5], ["F", "4g", 0.1124, 0.7181, 0], ["F", "4h", 0.1629, 0.0968, 0.5], ["F", "8i", 0.11, 0.2949, 0.2237], ["F", "8i", 0.1238, 0.5856, 0.2441], ["F", "8i", 0.159, 0.9527, 0.2797]], "relaxed_in": "r²SCAN", "starting_structure": "a measured one from the Crystallography Open Database"}, "values": {"electron_mass_mₑ": 2.4, "electron_masses_by_direction_mₑ": {"along c": 1.1, "along b": 4.1, "along a": 9.1}, "electron_density_of_states_mass_mₑ": 6.7, "effective_density_of_conduction_states_at_300_K_per_cm3": 4.3e+20, "conduction_bottom_at": "Γ", "distance_to_the_next_conduction_band_eV": 0.0, "hole_mass_mₑ": 7.2, "hole_masses_by_direction_mₑ": {"along c": 2.5, "along a": "over 50", "along b": "over 50"}, "hole_density_of_states_mass_mₑ": 11, "effective_density_of_valence_states_at_300_K_per_cm3": 9.3e+20, "valence_top_at": "zone-boundary point k = (0.5, 0, 0)", "distance_to_the_next_valence_band_eV": 0.0}, "ground_state": {"method": "r²SCAN", "program": "dft", "energy_above_hull_meV_per_atom": 0, "magnetic_order": "none"}, "notes_on_the_results": {"notes": ["Holes, whose edge lies at the zone-boundary point k = (0.5, 0, 0): 2.50 mₑ along c, 83 along a and 430 along b, with a harmonic mean of 7.25. Their density-of-states mass, with all bands and valleys, is 11.1 mₑ. Two bands meet at the edge."], "on_the_method": {"known_error": "We have no test on bands as narrow as its holes', whose masses depend strongly on the functional, and whose real carriers often hop as small polarons, while in our tests the electrons' masses of 12 semiconductors were 8% off HSE06's."}}, "run_times": {"this_property": ["r²SCAN single point with band energies, 7 runs (48 atoms, 12 k-points): from 25 s (bands at 2 k-points) to 11 min (bands at 195 k-points) on 16 vCPUs, summing to 36 min.", "BoltzTraP2, band interpolation and Boltzmann transport (48 atoms, 14 bands, 546 irreducible k-points): 7 s on 4 vCPUs (AMD EPYC).", "Together these used 9.6 vCPU-hours."]}}